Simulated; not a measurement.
{"formula": "SrCa4O5", "space_group": "C2/m", "property": "effective masses", "method": {"name": "r²SCAN without spin–orbit coupling or phonons, as the bare bands' conductivity masses, averaged over each edge's carriers at 300 K", "program": "The DFT code and BoltzTraP2 26.3.1", "known_error": "In our tests against HSE06 with spin–orbit coupling, r²SCAN's mean masses were 8% off for the electrons of 12 semiconductors and 13% off for the holes of nine, which were mostly too light."}, "notes": ["A carrier's mass is the harmonic mean over directions.", "The distance to the next band is the least at one k-point, among the states within 0.1 eV of the edge.", "Coordinates of k are in the reciprocal axes of the conventional cell.", "The remaining notes are on the crystal's structure and ground state.", "The gap in r²SCAN is typically 20 to 30% too narrow, by our tests."], "values": {"electron_mass_mₑ": 0.56, "electron_masses_by_direction_mₑ": {"along b": 0.55, "at 19° from a": 0.56, "at 19° from the normal to the ab plane": 0.58}, "electron_density_of_states_mass_mₑ": 1.2, "effective_density_of_conduction_states_at_300_K_per_cm3": 3.5e+19, "conduction_bottom_at": "zone-boundary point k = (1, 0, 0)", "distance_to_the_next_conduction_band_eV": 1.54, "hole_mass_mₑ": 1.5, "hole_masses_by_direction_mₑ": {"at 23° from the normal to the bc plane": 1.4, "along b": 1.5, "at 23° from c": 1.6}, "hole_density_of_states_mass_mₑ": 3.4, "effective_density_of_valence_states_at_300_K_per_cm3": 1.6e+20, "valence_top_at": "Γ", "distance_to_the_next_valence_band_eV": 0.0}, "structure": {"cell": {"a": 11.429, "b": 3.44, "c": 8.452, "beta": 119.5}, "sites": [["Sr", "2a", 0, 0, 0], ["Ca", "4i", 0.1979, 0, 0.7962], ["Ca", "4i", 0.399, 0, 0.5953], ["O", "2c", 0, 0, 0.5], ["O", "4i", 0.2039, 0, 0.3082], ["O", "4i", 0.3951, 0, 0.1074]], "relaxed_in": "r²SCAN", "starting_structure": "a calculated one from the Alexandria database"}, "ground_state": {"method": "r²SCAN", "program": "dft", "energy_above_hull_meV_per_atom": 20, "magnetic_order": "none"}, "notes_on_the_results": {"notes": ["Two bands meet at the valence top."]}, "run_times": {"this_property": ["r²SCAN single point with band energies (10 atoms, 81 k-points, bands at 111 k-points): 8 s on 4 vCPUs (AMD EPYC).", "r²SCAN single point with band energies, 4 runs (10 atoms, 81 k-points): from 8 s (bands at 267 k-points) to 12 s (bands at 300 k-points) on 16 vCPUs, summing to 38 s.", "BoltzTraP2, band interpolation and Boltzmann transport (10 atoms, 6 bands, 638 irreducible k-points): 8 s on 4 vCPUs (AMD EPYC).", "Together these used 11 vCPU-minutes."]}}